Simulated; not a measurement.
{"formula": "Hf3Zr3MnTe2", "space_group": "P-62m", "property": "plasma frequency and Fermi velocity", "method": {"name": "r²SCAN", "program": "The DFT code and BoltzTraP2 26.3.1", "known_error": "In our tests on 28 metals, its plasma frequencies missed the measured ones by 13% in the median and were mostly too high, most of all in the magnets Fe and FeSn, at 1.7 and 2.6 times the measured."}, "notes": ["BoltzTraP2 interpolated the bands from 120 irreducible k-points. The sums over the Fermi surface are at 300 K, without spin–orbit coupling. The plasma frequency is Drude's, unscreened. All electrons are taken to have one mean free path λ, which isn't calculated. Correlations that make electrons heavier are left out.", "These are the figures of the magnetic order that is given, and can change much with that order.", "The remaining notes are on the crystal's structure and ground state.", "r²SCAN can give a metal moments that are too large, or that the real one lacks, and can choose the wrong order."], "structure": {"cell": {"a": 7.686, "c": 3.724}, "sites": [["Hf", "3f", 0.2379, 0, 0], ["Zr", "3g", 0.5925, 0, 0.5], ["Mn", "1b", 0, 0, 0.5], ["Te", "2c", "1/3", "2/3", 0]], "relaxed_in": "r²SCAN", "starting_structure": "a calculated one from the Open Quantum Materials Database"}, "values": {"plasma_frequency_eV": 2.54, "rms_fermi_velocity_1e5_m_per_s": 3.27, "resistivity_times_mean_free_path_1e-16_ohm_m2": 26.6, "lowest_plasma_frequency_eV": 1.49, "highest_plasma_frequency_eV": 3.86, "resistivity_times_mean_free_path_along_best_axis_1e-16_ohm_m2": 12.0, "resistivity_times_mean_free_path_along_worst_axis_1e-16_ohm_m2": 67.2, "spin_polarisation_of_current_percent": 25}, "ground_state": {"method": "r²SCAN", "program": "dft", "energy_above_hull_meV_per_atom": 5, "magnetic_order": "ferromagnetic"}, "notes_on_the_results": {"notes": ["The plasma frequency is 1.49 eV in the ab plane and 3.86 along c, with a root mean square of 2.54.", "The resistivity times λ is 67.2 × 10⁻¹⁶ Ω m² in the ab plane and 12.0 along c, with a harmonic mean of 26.6.", "The mean plasma frequency is 2.01 eV for the majority spin and 1.55 eV for the minority spin, which add in squares. In these sums the two spins have 0.25 and 0.24 states per eV and atom, with root-mean-square velocities of 3.63 and 2.84 × 10⁵ m/s. With one relaxation time, the current's spin polarisation is 25%, in favour of the majority spin."]}, "run_times": {"this_property": ["r²SCAN single point with band energies, 3 runs (9 atoms, 624 k-points, spin-polarised): from 26 s (bands at 49 k-points) to 58 s (bands at 320 k-points) on 16 vCPUs (AMD EPYC), summing to 2.0 min.", "BoltzTraP2, band interpolation and Boltzmann transport, 2 runs (9 atoms, 14 bands): 3 s (49 irreducible k-points) and 4 s (120 irreducible k-points) on 4 vCPUs (AMD EPYC).", "Together these used 32 vCPU-minutes."]}}